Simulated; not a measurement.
{"material": "Ni₂In on InGaP₂(110)", "family": "metallic compounds on III–V and II–VI semiconductors", "design": {"semiconductor": "InGaP2", "face": "(110)", "contact": "Ni2In"}, "name": "Ni₂In on InGaP₂(110)", "semiconductor": "InGaP2", "semiconductor_face": "(110)", "contact": "Ni2In", "contact_structure": "relaxed from COD 7063465", "contact_space_group": "P6_3/mmc", "spin": "none, so any magnetic order is left out", "terminating_element": null, "segregated_element": null, "method": "Periodic cells of alternating semiconductor and contact, each with two interfaces and its own orientation of the contact, which takes the strain. The learned potential PET-MAD chose each cell's endings and arrangement. Our DFT code then relaxed all but the semiconductor's middle in r²SCAN (PAW, 480 eV). A barrier joins r²SCAN's Fermi level to the bulk's HSE06 band edges through the electrostatic potential in that middle, with spin–orbit coupling in the valence edge. It and the interface energy are means of the cell's two interfaces. The interface energy is against the bulk semiconductor and a bulk supercell of the strained contact that is free to distort, at the chemical potentials given, which are in the middle of any range that is left free, and against the pure element for any added atoms. That supercell has the area in which the cell was searched, and is at least 8 Å thick. The interface energy with no reservoir has each cell at the potentials that favour it least, of those that the two crystals allow with the difference between the two mixed elements held as given. A relaxation has settled once its forces are under 0.12 eV/Å and the next step promises under 0.03 eV, or once they are under 0.35 eV/Å and two steps have gained under 0.03 eV.", "check_against_measurements": {"summary": "This method failed its comparison with measurements on such contacts. Against 47 published barriers of cleanly laid contacts on III–V crystals, nearly all pure metals and two on an antimony-covered face, it was 0.30 eV off (root mean square), and 0.19 eV too low on average. The difference between two contacts on one crystal was 0.22 eV off, which is worse than the 0.17 eV of predicting none, though the difference between two semiconductors under one metal did beat that. These compounds, the ordered alloys and interface energies are unchecked. So these values are this method's, and aren't known to be a real contact's.", "properties": {}}, "notes": ["every interface is clean and at 0 K; the search lets the outer 3 to 4 Å of each crystal mix, which for a reactive metal can take up most or all of the contact, as that may be only 11 Å thick", "the search is short and can miss the lowest arrangement, and the barriers have no image lowering or band bending", "the k-mesh is shifted to leave out the zone's centre, so states at a band's very edge aren't sampled; a negative barrier means that the Fermi level lies in the band, and its size is rough", "VASP supplied the band edges' small steps from the k-mesh to the true extrema, and the spin–orbit shift", "the two mixed elements' chemical potentials differ as the energies of formation of InP and GaP do, or as nearly as the contact allows", "InGaP₂ is an ordered crystal, which stands for the alloy with equal parts"], "caution": "Some of these results are doubtful; see the notes after them.", "electron_barrier_eV": 0.79, "hole_barrier_eV": 0.95, "hse06_band_gap_eV": 1.73, "interface_energy_J_per_m2": 0.35, "interface_energy_with_no_reservoir_J_per_m2": 0.36, "values_are": "means over the cells", "cells_without_a_result": 0, "barrier_standard_error_eV": 0.14, "barrier_standard_error_is": "from the 0.14 eV by which such a contact's cells usually scatter", "chemical_potentials_against_the_elements_eV": {"In": -0.02, "Ga": -0.31, "P": -0.68, "Ni": -0.01}, "cells": [{"contact_face": "(10-10)", "contact_strains_percent": [4.6, -1.1], "area_angstrom2": 91.5, "formula": "Ga28In52Ni59P56", "electron_barrier_eV": 0.79, "hole_barrier_eV": 0.95, "interface_energy_J_per_m2": 0.35, "k_mesh": [4, 2, 1], "largest_force_eV_per_angstrom": 0.075, "relaxation_settled": true, "thickest_mixed_layer_angstrom": 2.5, "contact_atoms": 83, "contact_atoms_over_3.6_angstrom_from_the_semiconductors": 41, "structure_from_the_learned_potential": {"lattice_angstrom": [[4.002, 5.714, 0.0], [-12.006, 5.714, 0.0], [6.005, -1.759, 39.703]], "species": ["In", "In", "In", "In", "Ni", "Ni", "Ni", "Ni", "In", "Ni", "In", "Ni", "Ni", "In", "Ni", "Ni", "Ni", "Ni", "Ni", "Ni", "In", "Ni", "Ni", "P", "Ni", "In", "In", "In", "P", "In", "P", "P", "Ni", "P", "P", "P", "P", "Ga", "Ga", "Ga", "Ga", "In", "In", "In", "In", "P", "P", "P", "P", "Ga", "P", "Ga", "P", "Ga", "P", "Ga", "P", "P", "In", "P", "In", "P", "In", "P", "In", "Ga", "P", "Ga", "P", "Ga", "P", "Ga", "P", "P", "In", "P", "In", "P", "In", "P", "In", "Ga", "P", "Ga", "P", "Ga", "P", "Ga", "P", "P", "In", "P", "In", "P", "In", "P", "In", "Ga", "P", "Ga", "P", "Ga", "P", "Ga", "P", "P", "P", "P", "P", "In", "In", "In", "In", "Ga", "Ga", "P", "Ga", "P", "P", "P", "Ga", "P", "P", "P", "In", "In", "In", "In", "P", "Ni", "Ga", "Ni", "Ga", "Ni", "Ni", "Ni", "Ga", "P", "Ni", "Ga", "In", "P", "Ni", "Ni", "Ni", "P", "Ni", "Ni", "P", "Ni", "In", "Ni", "In", "In", "Ni", "Ni", "Ni", "Ni", "Ni", "In", "In", "In", "In", "Ni", "Ni", "Ni", "Ni", "Ni", "Ni", "Ni", "Ni", "In", "In", "In", "In", "Ni", "Ni", "Ni", "Ni", "Ni", "Ni", "Ni", "Ni", "In", "In", "In", "In", "Ni", "Ni", "Ni", "Ni", "Ni", "Ni", "Ni", "Ni"], "cartesian_positions_angstrom": [[-5.798, 10.303, -16.109], [1.248, 3.464, -16.01], [0.154, 7.803, -16.001], [-4.806, 5.638, -16.022], [-2.372, 6.814, -16.084], [-7.364, 5.823, -15.756], [-1.071, 1.799, -15.577], [-8.476, 10.724, -15.546], [-1.868, 4.421, -15.259], [-5.424, 7.911, -15.022], [-2.952, 9.072, -15.035], [-10.471, 6.823, -14.893], [1.218, 5.794, -14.709], [-8.02, 8.07, -14.894], [-0.934, 6.778, -13.889], [-3.56, 6.666, -13.822], [-8.666, 5.35, -13.749], [-4.404, 3.636, -13.769], [-0.12, 3.166, -13.681], [-6.896, 10.065, -13.62], [-0.475, 0.644, -13.364], [-6.056, 5.633, -13.514], [2.32, 3.967, -13.48], [0.163, 5.125, -12.82], [-2.052, 4.856, -12.803], [-9.859, 7.38, -12.432], [-5.474, 8.236, -12.469], [-2.608, 2.354, -12.572], [-4.192, 5.236, -12.332], [-2.122, 8.185, -12.134], [-7.536, 4.697, -12.065], [-8.192, 9.771, -11.858], [1.884, 5.372, -11.504], [-5.956, 7.242, -10.076], [-1.993, 1.42, -10.114], [-10.021, 6.829, -10.009], [-1.955, 6.967, -9.947], [-7.86, 5.755, -9.964], [-4.064, 5.81, -9.967], [-8.048, 11.291, -9.912], [0.055, 5.741, -9.902], [-10.019, 8.496, -8.073], [-1.985, 8.568, -7.992], [-5.968, 8.634, -7.99], [-2.027, 2.878, -7.988], [-4.016, 4.425, -8.034], [-7.942, 4.434, -7.99], [0.016, 4.365, -7.995], [-8.049, 10.067, -7.926], [-8.004, 5.714, -6.003], [-6.003, 7.021, -6.003], [-4.002, 5.714, -6.003], [-2.001, 7.021, -6.003], [4.002, 5.714, -6.003], [-10.005, 7.021, -6.003], [0.0, 5.714, -6.003], [-2.001, 1.308, -6.003], [-8.004, 4.406, -4.002], [-6.003, 8.57, -4.002], [-4.002, 4.406, -4.002], [-6.003, 2.857, -4.002], [-8.004, 10.119, -4.002], [2.001, 2.857, -4.002], [0.0, 4.406, -4.002], [-2.001, 2.857, -4.002], [-8.004, 5.714, -2.001], [-6.003, 7.021, -2.001], [-4.002, 5.714, -2.001], [-2.001, 7.021, -2.001], [4.002, 5.714, -2.001], [-10.005, 7.021, -2.001], [0.0, 5.714, -2.001], [-2.001, 1.308, -2.001], [-8.004, 4.406, 0.0], [-6.003, 8.57, 0.0], [-4.002, 4.406, 0.0], [-6.003, 2.857, 0.0], [-8.004, 10.119, 0.0], [2.001, 2.857, 0.0], [0.0, 4.406, 0.0], [-2.001, 2.857, 0.0], [-8.004, 5.714, 2.001], [-6.003, 7.021, 2.001], [-4.002, 5.714, 2.001], [-2.001, 7.021, 2.001], [4.002, 5.714, 2.001], [-10.005, 7.021, 2.001], [0.0, 5.714, 2.001], [-2.001, 1.308, 2.001], [-8.004, 4.406, 4.002], [-6.003, 8.57, 4.002], [-4.002, 4.406, 4.002], [-6.003, 2.857, 4.002], [-8.004, 10.119, 4.002], [2.001, 2.857, 4.002], [0.0, 4.406, 4.002], [-2.001, 2.857, 4.002], [-8.004, 5.714, 6.003], [-6.003, 7.021, 6.003], [-4.002, 5.714, 6.003], [-2.001, 7.021, 6.003], [4.002, 5.714, 6.003], [-10.005, 7.021, 6.003], [0.0, 5.714, 6.003], [-2.001, 1.308, 6.003], [-0.002, 4.328, 7.924], [-8.012, 4.448, 8.0], [-8.013, 10.127, 8.005], [-4.004, 4.407, 8.084], [-5.997, 8.61, 7.966], [-2.022, 8.606, 7.978], [-9.986, 8.538, 8.034], [-2.028, 2.83, 8.026], [-0.004, 5.636, 9.857], [-7.967, 5.762, 9.993], [-5.996, 7.059, 9.946], [-8.004, 11.385, 10.033], [-2.004, 6.948, 9.89], [-2.022, 1.221, 10.006], [-10.019, 7.014, 10.091], [-4.053, 5.746, 10.11], [-0.284, 4.35, 11.82], [-7.729, 4.356, 11.872], [-7.801, 10.016, 11.949], [-5.764, 8.468, 12.024], [-10.154, 8.414, 12.183], [-1.77, 8.24, 12.009], [-2.685, 2.507, 12.072], [-4.264, 5.348, 12.676], [-2.104, 4.696, 13.073], [-0.288, 6.368, 13.419], [-6.122, 4.475, 13.56], [-11.162, 5.536, 14.005], [-5.281, 6.887, 13.988], [0.534, 4.148, 14.03], [-8.624, 9.379, 13.97], [-8.512, 5.034, 14.011], [-7.375, 7.427, 14.32], [-9.542, 7.125, 14.539], [-2.856, 6.955, 14.396], [2.19, 6.115, 14.588], [-1.492, 3.4, 14.695], [-3.806, 9.001, 15.391], [-6.284, 9.029, 15.216], [0.097, 1.968, 15.31], [-5.66, 3.636, 15.527], [-1.336, 5.449, 15.444], [-3.82, 4.585, 14.832], [1.929, 3.326, 15.568], [-8.38, 10.214, 16.35], [-4.725, 6.461, 16.658], [-2.263, 7.62, 16.747], [-9.742, 5.438, 16.668], [0.252, 7.091, 16.77], [-1.794, 3.1, 16.725], [0.521, 4.386, 16.759], [-4.355, 3.862, 17.248], [1.751, 2.164, 17.342], [-5.199, 8.774, 17.533], [-7.632, 7.919, 17.365], [-6.903, 4.182, 17.98], [-0.744, 0.952, 17.75], [-2.087, 5.279, 17.971], [-7.197, 10.399, 18.668], [-0.27, 3.397, 18.856], [-1.185, 7.852, 19.018], [-6.086, 6.623, 19.086], [2.333, 4.188, 18.687], [-2.747, 2.77, 18.928], [-3.595, 7.322, 18.95], [-8.58, 5.961, 18.931], [-5.364, 9.052, 20.094], [-10.57, 7.446, 19.875], [0.488, 5.845, 19.656], [-4.408, 4.549, 19.988], [-8.073, 8.303, 19.86], [-1.267, 1.366, 20.247], [-2.13, 5.945, 20.428], [-7.069, 4.67, 20.444], [-9.442, 5.645, 21.219], [1.192, 3.954, 21.111], [-3.691, 2.186, 21.11], [-4.512, 6.792, 21.17], [-8.288, 10.585, 21.069], [-1.429, 3.595, 21.375], [-2.285, 8.125, 21.602], [-7.088, 6.809, 21.698], [0.315, 1.62, 22.253], [-0.574, 5.933, 22.423], [-5.515, 4.798, 22.491], [-6.449, 9.343, 22.519], [1.824, 6.407, 22.415], [-3.109, 5.336, 22.589], [-4.068, 9.852, 22.579], [-9.182, 8.199, 22.184]]}, "structure_relaxed_in_r2scan": {"lattice_angstrom": [[4.002, 5.714, 0.0], [-12.006, 5.714, 0.0], [6.005, -1.787, 39.705]], "species": ["In", "In", "In", "In", "Ni", "Ni", "Ni", "Ni", "In", "Ni", "In", "Ni", "Ni", "In", "Ni", "Ni", "Ni", "Ni", "Ni", "Ni", "In", "Ni", "Ni", "P", "Ni", "In", "In", "In", "P", "In", "P", "P", "Ni", "P", "P", "P", "P", "Ga", "Ga", "Ga", "Ga", "In", "In", "In", "In", "P", "P", "P", "P", "Ga", "P", "Ga", "P", "Ga", "P", "Ga", "P", "P", "In", "P", "In", "P", "In", "P", "In", "Ga", "P", "Ga", "P", "Ga", "P", "Ga", "P", "P", "In", "P", "In", "P", "In", "P", "In", "Ga", "P", "Ga", "P", "Ga", "P", "Ga", "P", "P", "In", "P", "In", "P", "In", "P", "In", "Ga", "P", "Ga", "P", "Ga", "P", "Ga", "P", "P", "P", "P", "P", "In", "In", "In", "In", "Ga", "Ga", "P", "Ga", "P", "P", "P", "Ga", "P", "P", "P", "In", "In", "In", "In", "P", "Ni", "Ga", "Ni", "Ga", "Ni", "Ni", "Ni", "Ga", "P", "Ni", "Ga", "In", "P", "Ni", "Ni", "Ni", "P", "Ni", "Ni", "P", "Ni", "In", "Ni", "In", "In", "Ni", "Ni", "Ni", "Ni", "Ni", "In", "In", "In", "In", "Ni", "Ni", "Ni", "Ni", "Ni", "Ni", "Ni", "Ni", "In", "In", "In", "In", "Ni", "Ni", "Ni", "Ni", "Ni", "Ni", "Ni", "Ni", "In", "In", "In", "In", "Ni", "Ni", "Ni", "Ni", "Ni", "Ni", "Ni", "Ni"], "cartesian_positions_angstrom": [[-5.786, 10.319, -16.097], [1.245, 3.497, -16.01], [0.148, 7.793, -16.015], [-4.788, 5.635, -16.026], [-2.372, 6.828, -16.094], [-7.343, 5.832, -15.791], [-1.086, 1.809, -15.596], [-8.473, 10.733, -15.572], [-1.861, 4.416, -15.283], [-5.404, 7.909, -15.032], [-2.963, 9.085, -15.037], [-10.461, 6.866, -14.912], [1.186, 5.814, -14.675], [-8.004, 8.085, -14.9], [-0.969, 6.774, -13.906], [-3.559, 6.652, -13.812], [-8.644, 5.423, -13.773], [-4.434, 3.617, -13.758], [-0.106, 3.173, -13.683], [-6.878, 10.083, -13.618], [-0.46, 0.633, -13.394], [-6.048, 5.595, -13.525], [2.346, 3.977, -13.498], [0.134, 5.113, -12.809], [-2.056, 4.819, -12.847], [-9.849, 7.394, -12.432], [-5.504, 8.204, -12.477], [-2.602, 2.331, -12.607], [-4.168, 5.216, -12.33], [-2.157, 8.179, -12.145], [-7.563, 4.709, -12.081], [-8.195, 9.745, -11.858], [1.866, 5.417, -11.528], [-5.964, 7.23, -10.069], [-1.994, 1.436, -10.119], [-10.033, 6.822, -10.0], [-1.97, 6.985, -9.936], [-7.874, 5.747, -9.962], [-4.064, 5.8, -9.968], [-8.065, 11.29, -9.934], [0.06, 5.762, -9.909], [-10.034, 8.49, -8.079], [-1.99, 8.571, -7.984], [-5.98, 8.631, -7.994], [-2.025, 2.876, -7.994], [-4.019, 4.424, -8.022], [-7.952, 4.431, -7.975], [0.012, 4.373, -7.994], [-8.062, 10.067, -7.931], [-8.004, 5.714, -6.003], [-6.003, 7.021, -6.003], [-4.002, 5.714, -6.003], [-2.001, 7.021, -6.003], [4.002, 5.714, -6.003], [-10.005, 7.021, -6.003], [0.0, 5.714, -6.003], [-2.001, 1.308, -6.003], [-8.004, 4.406, -4.002], [-6.003, 8.57, -4.002], [-4.002, 4.406, -4.002], [-6.003, 2.857, -4.002], [-8.004, 10.119, -4.002], [2.001, 2.857, -4.002], [0.0, 4.406, -4.002], [-2.001, 2.857, -4.002], [-8.004, 5.714, -2.001], [-6.003, 7.021, -2.001], [-4.002, 5.714, -2.001], [-2.001, 7.021, -2.001], [4.002, 5.714, -2.001], [-10.005, 7.021, -2.001], [0.0, 5.714, -2.001], [-2.001, 1.308, -2.001], [-8.004, 4.406, 0.0], [-6.003, 8.57, 0.0], [-4.002, 4.406, 0.0], [-6.003, 2.857, 0.0], [-8.004, 10.119, 0.0], [2.001, 2.857, 0.0], [0.0, 4.406, 0.0], [-2.001, 2.857, 0.0], [-8.004, 5.714, 2.001], [-6.003, 7.021, 2.001], [-4.002, 5.714, 2.001], [-2.001, 7.021, 2.001], [4.002, 5.714, 2.001], [-10.005, 7.021, 2.001], [0.0, 5.714, 2.001], [-2.001, 1.308, 2.001], [-8.004, 4.406, 4.002], [-6.003, 8.57, 4.002], [-4.002, 4.406, 4.002], [-6.003, 2.857, 4.002], [-8.004, 10.119, 4.002], [2.001, 2.857, 4.002], [0.0, 4.406, 4.002], [-2.001, 2.857, 4.002], [-8.004, 5.714, 6.003], [-6.003, 7.021, 6.003], [-4.002, 5.714, 6.003], [-2.001, 7.021, 6.003], [4.002, 5.714, 6.003], [-10.005, 7.021, 6.003], [0.0, 5.714, 6.003], [-2.001, 1.308, 6.003], [-0.005, 4.348, 7.93], [-8.012, 4.443, 7.99], [-8.011, 10.138, 7.998], [-4.008, 4.412, 8.08], [-6.004, 8.612, 7.967], [-2.019, 8.599, 7.989], [-9.989, 8.549, 8.034], [-2.028, 2.835, 8.032], [-0.001, 5.652, 9.88], [-7.968, 5.759, 9.988], [-6.011, 7.071, 9.941], [-8.008, 11.397, 10.027], [-2.01, 6.958, 9.907], [-2.017, 1.234, 10.0], [-10.015, 7.013, 10.071], [-4.064, 5.765, 10.115], [-0.268, 4.323, 11.825], [-7.735, 4.365, 11.875], [-7.82, 10.048, 11.951], [-5.783, 8.489, 12.027], [-10.143, 8.4, 12.197], [-1.767, 8.251, 12.033], [-2.678, 2.507, 12.097], [-4.245, 5.379, 12.684], [-2.091, 4.726, 13.056], [-0.28, 6.369, 13.43], [-6.099, 4.511, 13.572], [-11.194, 5.553, 14.028], [-5.287, 6.913, 13.99], [0.538, 4.142, 14.032], [-8.616, 9.37, 13.99], [-8.5, 5.041, 14.016], [-7.373, 7.423, 14.352], [-9.541, 7.123, 14.563], [-2.867, 6.93, 14.365], [2.149, 6.108, 14.686], [-1.501, 3.398, 14.678], [-3.782, 9.017, 15.385], [-6.253, 9.013, 15.211], [0.096, 1.949, 15.319], [-5.637, 3.592, 15.505], [-1.354, 5.438, 15.453], [-3.791, 4.543, 14.84], [1.943, 3.33, 15.594], [-8.364, 10.23, 16.348], [-4.73, 6.433, 16.637], [-2.276, 7.596, 16.73], [-9.717, 5.413, 16.667], [0.229, 7.059, 16.816], [-1.798, 3.033, 16.701], [0.474, 4.351, 16.75], [-4.363, 3.847, 17.244], [1.781, 2.12, 17.335], [-5.17, 8.74, 17.522], [-7.618, 7.957, 17.4], [-6.9, 4.163, 17.965], [-0.728, 0.932, 17.774], [-2.107, 5.238, 17.96], [-7.162, 10.419, 18.688], [-0.288, 3.376, 18.842], [-1.2, 7.85, 19.021], [-6.07, 6.568, 19.034], [2.321, 4.186, 18.67], [-2.76, 2.751, 18.922], [-3.589, 7.31, 18.945], [-8.566, 5.964, 18.923], [-5.388, 9.008, 20.077], [-10.577, 7.423, 19.866], [0.479, 5.831, 19.661], [-4.427, 4.543, 19.989], [-8.085, 8.321, 19.89], [-1.272, 1.368, 20.264], [-2.142, 5.943, 20.417], [-7.101, 4.626, 20.436], [-9.469, 5.595, 21.196], [1.178, 3.917, 21.095], [-3.695, 2.185, 21.112], [-4.503, 6.781, 21.171], [-8.308, 10.585, 21.07], [-1.435, 3.593, 21.36], [-2.274, 8.11, 21.613], [-7.083, 6.782, 21.659], [0.328, 1.621, 22.266], [-0.574, 5.929, 22.42], [-5.51, 4.794, 22.507], [-6.48, 9.306, 22.492], [1.827, 6.415, 22.42], [-3.094, 5.331, 22.588], [-4.072, 9.83, 22.583], [-9.185, 8.158, 22.189]]}}], "notes_on_the_results": {"notes": ["at this strain the contact's ideal crystal is unstable, and distorts in the cell as it does in the bulk; the interface energy is rough, since a thin film needn't distort just as that bulk does, and each 0.03 eV an atom between them is worth about 0.2 J/m², or 22% of a typical 1 J/m²", "in its cell the two crystals have mixed, so the interface isn't abrupt: the barrier there is that of the mixed layer found, and not of the contact's own crystal and face, and the interface energy includes the heat of that reaction, as far as this thin cell and short search let it go"]}, "run_times": ["structure search with the learned potential PET-MAD (195 atoms): 1,238 s on 16 vCPUs (AMD EPYC).", "r²SCAN relaxation in our DFT code (195 atoms): 309 s on 16 vCPUs (AMD EPYC).", "r²SCAN single point in our DFT code (195 atoms): 822 s on 60 vCPUs (Intel Xeon).", "relaxation of the strained bulk contact with the learned potential PET-MAD (6 atoms): 14 s on 4 vCPUs (AMD EPYC).", "relaxations of a shaken bulk supercell with the learned potential PET-MAD (96 atoms): 64 s on 16 vCPUs (Intel Xeon).", "r²SCAN relaxation of a bulk supercell of the contact in our DFT code (96 atoms): 109 s on 16 vCPUs (AMD EPYC).", "r²SCAN single point of a bulk supercell of the contact in our DFT code, 2 runs (96 atoms): 123 to 135 s each on 32 vCPUs (Intel Xeon).", "r²SCAN single points of the bulk references in our DFT code (6 atoms): 6 s on 16 vCPUs (Intel Xeon)."]}